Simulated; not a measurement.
{"formula": "LiCuF5", "space_group": "C2/c", "property": "refractive index and optical absorption", "method": {"name": "r²SCAN by independent particles, moved to HSE06's gap, without excitons, local fields, phonons or spin–orbit coupling", "program": "dft", "known_error": "We have no test on magnets, and in our tests on 54 other crystals with direct gaps over 1.2 eV, it missed the refractive index measured below the gap by 3% on average."}, "notes": ["The onsets share the error of HSE06's gap. In our tests on 44 magnetic insulators of 3d metals, HSE06 missed the measured gap, mostly an edge of absorption, by 0.7 eV on average, and was usually too wide.", "Coordinates of k are in the reciprocal axes of the conventional cell.", "The remaining notes are on the crystal's structure and ground state.", "r²SCAN can choose the wrong magnetic order, or give one to a crystal that really has none."], "caution": "Some of these results are doubtful; see the notes after them.", "structure": {"cell": {"a": 7.254, "b": 7.341, "c": 7.231, "beta": 117.02}, "sites": [["Li", "4e", 0, 0.1084, 0.25], ["Cu", "4c", 0.25, 0.25, 0], ["F", "4e", 0, 0.7144, 0.25], ["F", "8f", 0.1157, 0.2886, 0.1471], ["F", "8f", 0.1923, 0.0154, 0.99]], "relaxed_in": "r²SCAN", "starting_structure": "a calculated one from the Alexandria database"}, "values": {"refractive_index_at_long_wavelengths": 2.25, "electronic_permittivity": 5.08, "refractive_index_at_589_nm": 3.24, "refractive_index_at_589_nm_by_polarisation": {"along b": 2.0, "at 31° from c": 2.09, "at 58° from a": 4.8}, "birefringence_at_long_wavelengths": 0.996, "birefringence_at_589_nm": 2.804, "abbe_number": null, "onset_of_direct_absorption_at_1_per_μm_eV": 2.32, "onset_above_band_gap_eV": 0.05, "onset_of_direct_absorption_at_10_per_μm_eV": 2.33, "direct_absorption_at_589_nm_per_μm": 0, "efficiency_of_an_ideal_solar_cell_0.5_μm_thick_by_direct_absorption_percent": 15.6}, "ground_state": {"method": "r²SCAN", "program": "dft", "energy_above_hull_meV_per_atom": 68, "magnetic_order": "antiferromagnetic"}, "notes_on_the_results": {"notes": ["Every transition is moved up by 1.50 eV, which makes the least direct gap 2.32 eV, as in HSE06. The band gap in HSE06 is 2.27 eV, and without phonons nothing is absorbed between the two.", "The transition across r²SCAN's least direct gap, at a point near k = (0.76, 0.16, −0.27), is weak: its Kane energy 2|p|²/m is 0.61 eV, as a mean over polarisations. No transition at that point up to 3.0 eV higher has a mean Kane energy of 1 eV. But absorption is strong just above that gap, so the transition across the least direct gap doesn't describe the edge.", "Some polarisation reaches 1 per μm at 2.32 eV, and at 2.93 eV all of them do, a spread of 0.61 eV. The first polarisation lies at 58° from a and the last along b, 90° apart.", "Up to 9 eV, the mean ε₂, smoothed by 0.1 eV, has peaks of 19 at 2.5 eV, 4.4 at 3.9 eV, 6.4 at 5.7 eV and 0.28 at 7.0 eV.", "The mean index doesn't rise from 656 nm to 486, where it is 2.83 and 2.20, so it has no Abbe number.", "Sunlight (AM1.5G) offers 9.5 mA/cm² above the band gap of 2.27 eV, of which a film 500 nm thick on a mirror, with no reflection at its front, absorbs 8.6 by direct transitions. With only the radiative loss of a perfect absorber with that gap, a film's efficiency would be 15.6%. That is as uncertain as the absorption near the edge.", "The shift exceeds the gap that it corrects, so the strength of the absorption near the edge is uncertain. Where that absorption is strong, the index is uncertain too, even at long wavelengths. In a magnet one shift for all transitions is crude, and those within an ion's own shell, which colour many such crystals, are missing.", "The remaining notes are on the crystal's structure and ground state.", "Without a U, the gap in r²SCAN of a compound with moments on an open d shell can be several times too narrow."]}, "run_times": {"this_property": ["HSE06 single point with band energies (14 atoms, 45 k-points, bands at 8 k-points, spin-polarised): 54 s on 16 vCPUs (Intel Xeon).", "r²SCAN single point with independent-particle optics (14 atoms, 243 k-points, 96 bands, k·p interpolation between the k-points, spin-polarised): 27 s on 16 vCPUs (AMD EPYC).", "r²SCAN single point with independent-particle optics (14 atoms, 243 k-points, 1 k-point for the optics, 19 empty bands, spin-polarised): 44 s on 16 vCPUs (Intel Xeon).", "Together these used 33 vCPU-minutes."]}}